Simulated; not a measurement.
{"formula": "ZnTe", "space_group": "F-43m", "property": "core-level shift in X-ray photoemission", "of": {"line": "Zn 2p", "reference": "zinc, in space group 194"}, "method": {"name": "r²SCAN without spin–orbit coupling, with a core electron taken out of one atom in a supercell of 32 atoms, and the valence electrons relaxed (ΔSCF). Our own script subtracts the reference crystal's result", "program": "VASP 6.6.1, with our DFT code and pydefect 0.10.1 for a charged supercell's images", "known_error": "In our tests on 31 lines of mostly covalent crystals with a gap and no oxygen or halogen, it missed the measured shifts by 0.3 eV on average, usually too high, and by about 0.9 in diamond, AlN and ZnS, while in ionic oxides most shifts were about 1 eV too high."}, "notes": ["The hole leaves the supercell charged. The screening part includes a correction of +0.28 eV for its periodic images, with the electrons' permittivity of 7.8 that our DFT code gives in r²SCAN.", "Counted from the valence band's top, as the known error's measurements of such crystals are too, a shift tells as much of that top as of the atom's charge. Counted from the Fermi level, as most spectra are, the line would lie higher by up to that top's real distance from the conduction band. The top is r²SCAN's, whose error differs between kinds of state, so a small shift between two crystals with unlike tops may be the functional's.", "If the valence band's top is mainly of the p states of Te, spin–orbit coupling would raise it, and the shift with it, by tenths of an eV.", "A positive shift is a higher binding energy than the reference's. The initial-state part is from the level's depth in the ground state, and the screening part is positive where the hole is screened less well than in the reference. Satellites, vibrations and surfaces are left out.", "The level's depth is from the crystal's own cell, and the screening part from two runs of the supercell with the same settings, with the hole and without. There the hole's atom is a species of its own, and the others may have softer PAW files.", "The reference was calculated at its measured structure.", "The remaining notes are on the crystal's structure and ground state.", "The gap in r²SCAN+rVV10 is typically 20 to 30% too narrow, by our tests.", "With spin–orbit coupling a gap in r²SCAN+rVV10 is usually too narrow, so it needn't be nearer the real one than the gap without."], "structure": {"cell": {"a": 6.082}, "sites": [["Zn", "4a", 0, 0, 0], ["Te", "4c", 0.25, 0.25, 0.25]], "relaxed_in": "r²SCAN+rVV10", "starting_structure": "a calculated one from the Materials Project"}, "values": {"binding_energy_from_the_valence_band_top_eV": 1021.61, "binding_energy_shift_eV": -0.19, "initial_state_part_eV": -1.06, "screening_part_eV": 0.88, "counted_from": "the valence band's top", "reference_counted_from": "the Fermi level"}, "ground_state": {"method": "r²SCAN+rVV10", "program": "our DFT code", "energy_above_hull_meV_per_atom": 0, "magnetic_order": "none"}, "notes_on_the_results": {"notes": ["The remaining notes are on the crystal's structure and ground state.", "The crystal's relaxation began in space group P3_1 with 6 atoms in the primitive cell, and ended within 0.03 Å of the higher symmetry of space group F-43m."]}, "run_times": {"this_property": ["Our DFT code, r²SCAN DFPT permittivity and Born charges with their ground state (2 atoms, 7×7×7 k-mesh, 7×7×7 k-mesh for the density and further k-points of its own for the field's response): 9 s on 4 vCPUs (AMD EPYC).", "pydefect, image-charge correction: 1 s on 4 vCPUs (Intel Xeon).", "Its runs, timed or not, include those on its reference."]}}